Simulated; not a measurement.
{"material": "amorphous SiO₂/largely crystalline HfO₂ with an oxide layer of 50% Ge and 50% Sr, at 3.6×10¹⁴ cations/cm²", "family": "thinner and thicker dipole layers between amorphous silica and largely crystalline hafnia", "design": {"dopant": "Sr", "codopant": "Ge", "share": 50, "cations": 4}, "added_cations_1e14_per_cm2": {"Ge": 1.81, "Sr": 1.81}, "method": "Learned potentials made this structure. NEP89 quenched the two films, and PET-MAD relaxed them, and then, with every mass set to 25 u, melted the middle of the stack at 5000 K, held it at 3200 K for 4.5 ps, cooled it to 1400 K in 9 ps and then to 100 K, and relaxed it. r²SCAN at 500 eV (PAW, Γ point, dipole correction) then relaxed it for up to 12 steps, towards 0.12 eV/Å. Atoms tagged 0 stayed where the potentials put them, and those tagged 2 moved as one body. The undoped stacks' and crystalline oxides' values were calculated beforehand in the DFT code, with the same PAW files. A threshold shift is the vacuum step of a blank, which is the same stack with a layer of HfO₂, less this stack's. The blank's layer has as many cations as this one. What HSE06 adds to the blank is taken from a blank with eight. No cell was tested for whether bonds still join the silica to the hafnia.", "check_against_measurements": "At this dose the method failed its check. With La, Al and Y, mean shifts from the blank were 0.165 V off, where predicting no shift gives 0.166, though the three came out in the measured order. From the stack with no layer, which wasn't the check's zero, they were 0.05 V off. The measured values were interpolated or scaled from other doses, and the other elements and quantities are unchecked at this one. No measured shift was compared for Ge. Measured with Sr alone, in other stacks: the most negative of five caps of unknown dose (Kirsch et al., Applied Physics Letters, 2008), whose shifts were 0.25 to 0.6 V in size (Sivasubramani et al., VLSI Symposium 2007).", "limits": "There is no silicon channel, gate metal or fixed charge, and the layer was put at the interface by hand. The potentials have no explicit long-range electrostatics. PET-MAD's energies favour large dipoles more than r²SCAN's do, so it probably exaggerates differences between layers. The slab's free faces can set its gap. The melt's height is fixed by an assumed volume for each oxide, which the added thickness mostly repeats.", "note": "This is one small glass. Its step scatters from glass to glass by 0.6 to 1.2 V, depending on the layer, so only the mean of many is a prediction. A state's shares are as the DFT code divides it among the atoms, and another division would give other shares.", "zero_of_the_shifts": "The blank only adds HfO₂ to HfO₂, which should shift nothing, yet its vacuum step lies 0.21 ± 0.05 V from that of the stack with no layer, for an unknown cause. So the zero of these shifts is unsure by about that much, and those from the blank were mostly more negative than the measured ones.", "threshold_shift_of_all_cells_V": {"mean": -0.44, "standard_error": 0.072, "cells": 128, "mean_from_the_stack_with_no_layer": -0.226}, "r2SCAN": {"vacuum_step_hafnia_less_silica_eV": -0.271, "slab_gap_eV": 3.389, "highest_filled_state_shares": {"Si": 0.0, "O": 0.95, "Hf": 0.05, "Sr": 0.0, "Ge": 0.0}, "lowest_empty_state_shares": {"Si": 0.04, "O": 0.54, "Hf": 0.28, "Sr": 0.01, "Ge": 0.14}, "threshold_shift_V": -1.898, "largest_force_left_eV_per_angstrom": 0.107, "dopants": {"Ge": {"effective_coordination_number": 3.98, "oxygen_bond_angstrom": 1.76, "share_of_its_oxygens_on_Si": 0.43, "share_of_its_oxygens_on_Hf": 0.43}, "Sr": {"effective_coordination_number": 6.03, "oxygen_bond_angstrom": 2.589, "share_of_its_oxygens_on_Si": 0.5, "share_of_its_oxygens_on_Hf": 0.58}}, "Si_O_Si_bridges": 43, "oxygens_on_one_Si": 10, "O_O_bonds": 0}, "structure_from_the_learned_potentials": {"cell_angstrom": [10.5, 10.5, 28.0], "elements": "Si Si O O Si O Si O Si Si O O O O O O Si O O Si O O Si O O O O O Si O O O O Si O O Si Si O O Si O Si Si O O Si Si O O O O O O Si O O O O O O O Si O O Si O Si Si O O Si O O O O O O Hf O Hf O O O Hf O O O O O O O Hf O O Hf O O O Hf O Hf Hf Hf Hf O Hf O Hf Hf O Hf O O O O O Hf O O Hf Hf O O Hf Hf O O O O O O O O O Hf Hf O O O Hf O Hf Hf Sr O O Ge O O O Sr Ge O", "tags": "0101000011100001110111100100111111100110000111000101011000111001111011102221111221112111112212221111212212212112212121122121211112111222112111121111111111", "positions_angstrom": [[4.026, 0.804, 6.15], [8.035, 3.471, 12.189], [7.85, 9.579, 5.303], [7.926, 6.869, 9.662], [6.425, 9.243, 6.061], [7.815, 1.216, 8.517], [9.622, 6.257, 5.979], [5.628, 2.714, 8.797], [4.27, 7.753, 11.012], [2.858, 2.513, 10.738], [1.062, 5.554, 12.15], [0.784, 2.546, 5.458], [5.471, 4.987, 5.51], [0.204, 5.222, 5.278], [9.85, 6.064, 7.597], [4.61, 6.911, 12.328], [6.761, 1.874, 9.594], [1.809, 9.563, 9.154], [6.724, 6.075, 7.571], [6.441, 6.484, 9.141], [0.111, 4.523, 9.872], [3.706, 3.795, 10.232], [0.468, 4.216, 11.436], [9.876, 7.841, 5.632], [8.093, 5.905, 5.469], [4.43, 9.344, 11.422], [2.8, 4.302, 5.398], [1.184, 4.244, 7.471], [8.2, 6.382, 13.162], [5.91, 0.603, 10.118], [1.436, 6.61, 8.775], [2.142, 1.788, 9.499], [7.568, 2.656, 13.589], [4.811, 4.067, 9.063], [5.856, 5.087, 9.728], [3.598, 0.368, 7.683], [8.024, 10.09, 8.427], [0.676, 6.537, 13.444], [7.334, 6.825, 14.434], [4.524, 2.376, 5.993], [1.084, 0.961, 5.762], [5.212, 10.276, 5.677], [9.383, 9.387, 5.873], [8.787, 7.98, 10.495], [9.653, 3.496, 12.049], [3.81, 1.46, 11.521], [1.238, 4.073, 5.859], [2.177, 0.593, 8.472], [4.113, 4.438, 7.65], [2.157, 2.695, 14.44], [6.049, 7.687, 5.662], [5.287, 7.523, 9.7], [2.629, 0.649, 5.281], [8.267, 9.43, 9.908], [4.992, 0.327, 11.399], [6.734, 9.429, 7.663], [9.28, 9.691, 7.478], [1.032, 0.646, 7.349], [7.395, 2.717, 10.867], [1.684, 3.141, 11.639], [2.684, 7.65, 10.66], [10.432, 10.447, 5.18], [4.257, 4.004, 6.093], [5.999, 0.386, 12.663], [7.582, 5.019, 12.414], [1.447, 8.012, 9.664], [10.41, 7.98, 10.304], [0.467, 5.274, 8.491], [0.754, 1.855, 14.787], [8.365, 7.609, 12.044], [9.951, 2.732, 15.054], [6.55, 6.152, 5.976], [5.589, 9.938, 22.008], [8.055, 8.519, 20.665], [3.039, 10.062, 22.121], [6.126, 0.272, 15.247], [4.906, 2.56, 14.114], [0.255, 1.252, 20.102], [2.656, 6.531, 16.503], [0.062, 10.09, 22.164], [9.891, 1.516, 21.811], [3.818, 8.399, 16.273], [0.251, 8.447, 20.072], [4.931, 3.262, 18.317], [9.658, 4.853, 21.678], [9.327, 6.788, 18.204], [8.7, 10.405, 14.753], [4.031, 6.702, 18.156], [3.303, 0.009, 14.654], [0.317, 5.001, 20.032], [3.15, 6.72, 22.049], [8.079, 4.667, 20.494], [5.406, 1.434, 17.962], [0.654, 3.178, 21.958], [8.524, 6.545, 22.139], [6.81, 10.124, 20.438], [1.195, 8.763, 16.185], [6.888, 4.759, 16.562], [5.499, 5.196, 20.029], [10.428, 9.428, 14.637], [5.618, 1.463, 20.202], [5.207, 8.348, 17.934], [4.294, 8.402, 21.559], [1.984, 3.174, 20.432], [7.79, 10.13, 16.483], [2.806, 8.429, 20.145], [1.695, 10.125, 20.515], [7.169, 1.836, 16.87], [4.346, 1.216, 21.812], [0.232, 1.473, 18.047], [1.378, 6.884, 18.258], [9.716, 8.194, 21.716], [0.464, 6.605, 22.02], [5.537, 8.424, 19.954], [2.884, 4.967, 20.204], [9.409, 10.372, 17.79], [5.871, 1.906, 22.82], [5.279, 5.104, 17.814], [6.715, 10.22, 18.407], [8.741, 3.125, 22.52], [7.02, 6.494, 20.622], [0.139, 4.951, 17.909], [8.129, 1.035, 21.09], [3.793, 1.577, 16.62], [4.413, 5.103, 21.713], [7.94, 6.661, 16.618], [9.437, 3.07, 17.836], [4.221, 10.16, 18.13], [6.692, 6.692, 18.319], [3.57, 3.18, 21.882], [1.471, 10.168, 18.403], [6.604, 8.43, 16.438], [1.928, 6.384, 14.458], [5.642, 6.932, 21.996], [2.824, 1.311, 20.29], [1.777, 6.629, 20.451], [8.383, 3.371, 16.175], [4.238, 5.418, 15.978], [6.102, 4.458, 22.5], [1.376, 3.069, 18.522], [2.789, 10.112, 16.687], [1.113, 1.08, 16.233], [10.477, 8.452, 17.888], [6.931, 2.972, 21.58], [5.32, 8.571, 14.186], [9.674, 5.957, 13.725], [0.615, 0.599, 13.793], [6.325, 1.454, 14.001], [9.192, 8.357, 16.197], [1.572, 4.901, 16.661], [0.406, 8.127, 13.254], [3.725, 4.949, 13.568], [3.56, 1.712, 14.887], [9.339, 5.168, 16.306]]}, "structure_after_r2SCAN": {"cell_angstrom": [10.5, 10.5, 28.0], "elements": "Si Si O O Si O Si O Si Si O O O O O O Si O O Si O O Si O O O O O Si O O O O Si O O Si Si O O Si O Si Si O O Si Si O O O O O O Si O O O O O O O Si O O Si O Si Si O O Si O O O O O O Hf O Hf O O O Hf O O O O O O O Hf O O Hf O O O Hf O Hf Hf Hf Hf O Hf O Hf Hf O Hf O O O O O Hf O O Hf Hf O O Hf Hf O O O O O O O O O Hf Hf O O O Hf O Hf Hf Sr O O Ge O O O Sr Ge O", "tags": "0101000011100001110111100100111111100110000111000101011000111001111011102221111221112111112212221111212212212112212121122121211112111222112111121111111111", "positions_angstrom": [[4.026, 0.804, 6.15], [8.048, 3.54, 12.135], [7.85, 9.579, 5.303], [7.929, 6.901, 9.623], [6.425, 9.243, 6.061], [7.815, 1.216, 8.517], [9.622, 6.257, 5.979], [5.628, 2.714, 8.797], [4.295, 7.794, 10.941], [2.846, 2.534, 10.712], [1.059, 5.634, 12.019], [0.784, 2.546, 5.458], [5.471, 4.987, 5.51], [0.204, 5.222, 5.278], [9.85, 6.064, 7.597], [4.681, 6.943, 12.229], [6.772, 1.888, 9.588], [1.81, 9.566, 9.135], [6.724, 6.075, 7.571], [6.443, 6.501, 9.126], [0.057, 4.521, 9.838], [3.714, 3.808, 10.219], [0.462, 4.258, 11.393], [9.876, 7.841, 5.632], [8.093, 5.905, 5.469], [4.473, 9.371, 11.387], [2.8, 4.302, 5.398], [1.184, 4.244, 7.471], [8.22, 6.458, 13.064], [5.923, 0.627, 10.123], [1.45, 6.597, 8.774], [2.145, 1.808, 9.468], [7.555, 2.779, 13.542], [4.822, 4.076, 9.06], [5.855, 5.108, 9.724], [3.598, 0.368, 7.683], [8.024, 10.09, 8.427], [0.697, 6.68, 13.275], [7.34, 6.901, 14.315], [4.524, 2.376, 5.993], [1.084, 0.961, 5.762], [5.212, 10.276, 5.677], [9.383, 9.387, 5.873], [8.794, 8.013, 10.444], [9.661, 3.541, 12.025], [3.789, 1.476, 11.494], [1.238, 4.073, 5.859], [2.177, 0.593, 8.472], [4.113, 4.438, 7.65], [2.14, 2.852, 14.217], [6.049, 7.687, 5.662], [5.282, 7.558, 9.614], [2.629, 0.649, 5.281], [8.27, 9.465, 9.904], [4.994, 0.37, 11.397], [6.734, 9.429, 7.663], [9.28, 9.691, 7.478], [1.032, 0.646, 7.349], [7.409, 2.761, 10.832], [1.67, 3.185, 11.578], [2.704, 7.685, 10.629], [10.432, 10.447, 5.18], [4.257, 4.004, 6.093], [6.003, 0.46, 12.656], [7.616, 5.098, 12.312], [1.455, 8.014, 9.64], [10.409, 7.989, 10.239], [0.467, 5.274, 8.491], [0.728, 2.016, 14.532], [8.349, 7.697, 11.979], [9.966, 2.928, 14.832], [6.55, 6.152, 5.976], [5.625, 10.135, 21.749], [8.09, 8.716, 20.406], [3.075, 10.259, 21.862], [6.016, 0.408, 15.246], [4.919, 2.682, 13.951], [0.291, 1.45, 19.842], [2.681, 6.703, 16.286], [0.098, 10.286, 21.905], [9.926, 1.712, 21.552], [3.827, 8.558, 16.039], [0.292, 8.634, 19.817], [4.923, 3.413, 18.037], [9.693, 5.05, 21.419], [9.357, 6.989, 18.009], [8.622, 10.567, 14.51], [4.049, 6.868, 17.94], [3.274, 0.158, 14.393], [0.364, 5.189, 19.778], [3.186, 6.916, 21.79], [8.114, 4.864, 20.235], [5.406, 1.59, 17.669], [0.69, 3.375, 21.698], [8.559, 6.742, 21.88], [6.846, 10.32, 20.179], [1.189, 8.942, 15.917], [6.915, 4.932, 16.389], [5.55, 5.339, 19.78], [10.394, 9.613, 14.398], [5.654, 1.66, 19.943], [5.212, 8.518, 17.707], [4.329, 8.598, 21.3], [2.019, 3.371, 20.173], [7.812, 10.264, 16.298], [2.842, 8.625, 19.886], [1.731, 10.322, 20.256], [7.203, 2.029, 16.614], [4.381, 1.412, 21.553], [0.251, 1.665, 17.798], [1.412, 7.072, 17.998], [9.752, 8.391, 21.457], [0.499, 6.802, 21.761], [5.566, 8.628, 19.704], [2.92, 5.164, 19.945], [9.43, 10.547, 17.577], [5.907, 2.102, 22.56], [5.296, 5.26, 17.599], [6.721, 10.407, 18.148], [8.777, 3.322, 22.261], [7.055, 6.69, 20.362], [0.178, 5.102, 17.667], [8.165, 1.232, 20.831], [3.727, 1.741, 16.39], [4.449, 5.299, 21.454], [7.966, 6.826, 16.451], [9.454, 3.23, 17.595], [4.227, 10.329, 17.879], [6.708, 6.875, 18.12], [3.606, 3.376, 21.623], [1.492, 10.349, 18.145], [6.627, 8.567, 16.231], [1.979, 6.571, 14.244], [5.678, 7.128, 21.736], [2.859, 1.507, 20.031], [1.813, 6.826, 20.191], [8.386, 3.554, 15.947], [4.27, 5.595, 15.761], [6.138, 4.655, 22.24], [1.402, 3.254, 18.258], [2.79, 10.264, 16.441], [1.07, 1.203, 15.955], [10.508, 8.639, 17.65], [6.967, 3.169, 21.321], [5.35, 8.652, 14.032], [9.711, 6.081, 13.599], [0.557, 0.778, 13.52], [6.333, 1.557, 13.98], [9.199, 8.544, 15.975], [1.596, 5.07, 16.403], [0.402, 8.264, 13.058], [3.753, 5.042, 13.427], [3.526, 1.853, 14.654], [9.358, 5.344, 16.112]]}, "run_times": ["melt and quench of 2 cells with the learned potential PET-MAD, 64 runs (154 atoms): 1,842 to 5,367 s each on 4 vCPUs (AMD EPYC, Intel Xeon).", "r²SCAN relaxation, 128 runs (154 atoms): 109 to 813 s each on 16 vCPUs (AMD EPYC, Intel Xeon).", "HSE06 single point, 4 runs (154 atoms): 447 to 645 s each on 16 vCPUs (AMD EPYC)."]}